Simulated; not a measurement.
{"formula": "Ti6In2N", "space_group": "I4/mmm", "property": "Bader charges", "method": {"name": "r²SCAN, with Bader's analysis of the density", "program": "our DFT code", "known_error": "In our tests on over 100 crystals, our DFT code's and VASP's mean charges of an element differed by 0.01 e in the median, and by about 0.3 e at most, in perchlorates, where our DFT code's match a calculation with all the electrons."}, "notes": ["Sites are numbered by element in the order of the structure's list, and are given only where an element's atoms differ by 0.05 e or more.", "A Bader charge is not an oxidation state: in a salt it's usually smaller, and in an alloy it also counts how the atoms share the space.", "Our own script averages the atoms' charges, and gives any maximum of the density on a bond between two like atoms of a non-metal or metalloid to those atoms.", "Electrons between the atoms, as in an electride, count as an atom's unless the density has a maximum there.", "The remaining notes are on the crystal's structure and ground state.", "r²SCAN can give a metal moments that are too large, or that the real one lacks, and can choose the wrong order."], "structure": {"cell": {"a": 6.122, "c": 7.752}, "sites": [["Ti", "4e", 0, 0, 0.2731], ["Ti", "8h", 0.2452, 0.2452, 0], ["In", "4d", 0, 0.5, 0.25], ["N", "2a", 0, 0, 0]], "relaxed_in": "r²SCAN", "starting_structure": "a calculated one from the Alexandria database"}, "values": {"mean_charges_e": {"Ti": 0.86, "In": -1.58, "N": -2.01}, "charges_of_unlike_sites_e": {"Ti1": 0.81, "Ti2": 0.89}, "mean_basin_volumes_Å3": {"Ti": 13.2, "In": 27.0, "N": 12.3}}, "ground_state": {"method": "r²SCAN", "program": "our DFT code", "energy_above_hull_meV_per_atom": 38, "magnetic_order": "ferromagnetic"}, "notes_on_the_results": {"notes": ["The remaining notes are on the crystal's structure and ground state.", "The crystal's relaxation began in space group Fm-3m with 9 atoms in the primitive cell, and didn't keep that symmetry.", "The crystal lies 38 meV per atom above another structure of this formula, one built by analogy with a form of Ti₆In₂O, in space group P-3m1."]}, "run_times": {"this_property": ["Our DFT code, r²SCAN single point with Bader charges (18 atoms, 432 k-points, spin-polarised): 54 s on 16 vCPUs (AMD EPYC)."]}}